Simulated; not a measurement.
{"formula": "CeRhSb", "space_group": "Pnma", "property": "magnetic ordering temperature, exchange couplings and magnons", "method": {"name": "r²SCAN linear response, with a classical Monte Carlo", "program": "The DFT code and UppASD 6.0.2"}, "notes": ["These values belong to the calculated collinear order, which may well not be the real one, and another order would have others.", "The spins are turned slightly, with all the electrons free to relax, and the energy is mapped on E = −Σ J e·e over pairs of unit vectors, so a positive J favours parallel spins.", "The response is on a k-mesh of 216 points, with 252 empty bands and a smearing of 0.1 eV.", "The Curie–Weiss temperature is much rougher than an ordering temperature, and can have the wrong sign where couplings compete.", "The remaining notes are on the crystal's structure and ground state.", "r²SCAN leaves the 4f electron of trivalent Ce at the Fermi level, which can make an insulator a metal. A partly filled 4f shell has several states in r²SCAN, and a calculation can end in one that is up to 0.1 eV per atom above the lowest.", "r²SCAN can give a metal moments that are too large, or that the real one lacks, and can choose the wrong order."], "caution": "Some of these results are doubtful; see the notes after them.", "structure": {"cell": {"a": 7.437, "b": 4.66, "c": 7.811}, "sites": [["Ce", "4c", 0.0155, 0.25, 0.1998], ["Rh", "4c", 0.2967, 0.25, 0.92], ["Sb", "4c", 0.1854, 0.25, 0.5906]], "relaxed_in": "r²SCAN", "starting_structure": "a measured one from the Crystallography Open Database"}, "values": {"neel_temperature_K": null}, "measured": ["Measurements find no magnetic order (quoted by Shimada et al., Physica B Condensed Matter, 2003)."], "ground_state": {"method": "r²SCAN", "program": "dft", "energy_above_hull_meV_per_atom": 0, "magnetic_order": "antiferromagnetic"}, "notes_on_the_results": {"notes": ["Because of the f moments of Ce, none of the figures below is given as a value.", "In this calculation it is a metal. Its spins are Ce 0.89 μB, with what they induce around them. Spin–orbit coupling is left out, and the functional describes the f moments of Ce badly, so what follows may be far from the truth.", "The chief couplings in meV, each with the first atom's number of such neighbours and how their spins lie: Ce–Ce +1.25 (2 at 3.80 Å, parallel), +0.81 (2 at 3.90 Å, half opposed), −1.22 (2 at 4.66 Å, opposed), −0.74 (2 at 5.24 Å, half opposed), +0.18 (4 at 5.73 Å, half opposed), −0.65 (4 at 6.02 Å, opposed), −0.19 (4 at 6.02 Å, half opposed). They are chosen by strength, number and nearness, and the strongest left out is Ce–Ce −0.40 (2 at 7.44 Å, parallel).", "All of one atom's couplings add up to: Ce +7.45 meV. In such a sum each counts as positive where it favours this order. The model fades them out between 7 and 14 Å, and each sum is of the faded ones, though the chief couplings are given whole. In the model, parallel spins lie 6.9 meV per spin above this order, with the structure held.", "Cooled in UppASD, the model ends in a spiral or canted state, 0.08 meV per spin below this order. That gain is 2.2% of the cooled state's energy. In that state the Ce–Ce pairs at 3.90 Å that are opposed in this order have a mean cosine of +0.07, and the Ce–Ce pairs at 6.02 Å that are opposed in this order have a mean cosine of −0.63.", "In a classical Monte Carlo (UppASD) the cooled state orders at 17 K, against 29 K in mean field. That state isn't the collinear order that was calculated. Couplings from small turns may not hold so far from the calculated order, so they suggest only that turning some spins would lower it. Moments this small change their size as they turn, which the model leaves out, so the temperatures may be wrong by a factor of two or more. The Curie–Weiss temperature is −24 K.", "The remaining notes are on the crystal's structure and ground state.", "A further run with spin–orbit coupling ended with markedly other moments than the ground state's, which may or may not be the coupling's doing."]}, "run_times": {"this_property": ["r²SCAN single point (24 atoms, 36 k-points, spin-polarised, light settings): 61 s on 16 vCPUs (AMD EPYC).", "r²SCAN single point with exchange couplings (24 atoms, 216 k-points, spin-polarised): 2.3 h on 32 vCPUs (AMD EPYC).", "UppASD, classical Heisenberg Monte Carlo temperature scan with the model's ground state (8 spins and 664 couplings per cell, supercells of some thousands of spins): 67 s on 16 vCPUs (Intel Xeon).", "Together these used 74 vCPU-hours."]}}